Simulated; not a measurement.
{"formula": "FeScO2Cl2", "space_group": "Pmm2", "property": "refractive index and optical absorption", "method": {"name": "r²SCAN+U+rVV10 by independent particles, moved to HSE06's gap, without excitons, local fields, phonons or spin–orbit coupling", "program": "dft", "known_error": "We have no test on magnets, and in our tests on 54 other crystals with direct gaps over 1.2 eV, it missed the refractive index measured below the gap by 3% on average."}, "notes": ["In a magnet one shift for all transitions is crude, and those within an ion's own shell, which colour many such crystals, are missing. Its magnetic order, with its orbitals, has less symmetry than the given structure, and so adds to any difference between polarisations. Domains, or warmth, would average that part out. Local fields would lower the index and the absorption most for light polarised perpendicular to its layers. In our tests on four layered semiconductors, that index less the one within the layers was 0.2 to 0.6 too high, so a large birefringence may be half the real one, and a small one many times too small or of the wrong sign.", "The onsets share the error of HSE06's gap. In our tests on 44 magnetic insulators of 3d metals, HSE06 missed the measured gap, mostly an edge of absorption, by 0.7 eV on average, and was usually too wide.", "The remaining notes are on the crystal's structure and ground state.", "In our tests on oxides, the gap in r²SCAN with a U missed measured ones by 0.5 eV on average, and was about as often too wide as too narrow.", "r²SCAN+U+rVV10 can choose the wrong magnetic order, or give one to a crystal that really has none."], "values": {"refractive_index_at_long_wavelengths": 1.99, "electronic_permittivity": 3.95, "refractive_index_at_589_nm": 2.06, "refractive_index_at_589_nm_by_polarisation": {"along a": 2.14, "along b": 2.03, "along c": 2.01}, "birefringence_at_long_wavelengths": 0.109, "birefringence_at_589_nm": 0.133, "abbe_number": 17, "onset_of_direct_absorption_at_1_per_μm_eV": 3.5, "onset_above_band_gap_eV": 0.07, "onset_of_direct_absorption_at_10_per_μm_eV": 3.82, "direct_absorption_at_589_nm_per_μm": 0, "efficiency_of_an_ideal_solar_cell_0.5_μm_thick_by_direct_absorption_percent": 1.3}, "structure": {"cell": {"a": 3.381, "b": 3.876, "c": 7.979}, "sites": [["Fe", "1a", 0, 0, 0], ["Sc", "1d", 0.5, 0.5, 0.2306], ["O", "1b", 0, 0.5, 0.0675], ["O", "1c", 0.5, 0, 0.1538], ["Cl", "1b", 0, 0.5, 0.4594], ["Cl", "1c", 0.5, 0, 0.7878]], "relaxed_in": "r²SCAN+U+rVV10 (U = 2.5 eV on Fe)", "starting_structure": "a calculated one from the Open Quantum Materials Database"}, "ground_state": {"method": "r²SCAN+U+rVV10", "program": "dft", "energy_above_hull_meV_per_atom": 29, "magnetic_order": "antiferromagnetic"}, "notes_on_the_results": {"notes": ["Every transition is moved up by 0.84 eV, which makes the least direct gap 3.44 eV, as in HSE06. That is also its band gap, to within 0.02 eV.", "The transition across r²SCAN+U+rVV10's least direct gap is weak: its Kane energy 2|p|²/m is 0.04 eV, as a mean over polarisations (0.12 along a, 0.00 along b and 0.00 along c). The first transition at that point whose mean Kane energy is 1 eV or more lies 2.86 eV higher.", "Some polarisation reaches 1 per μm at 3.46 eV, and at 3.58 eV all of them do, a spread of 0.12 eV. By axis, it is first reached at 3.46 eV along a, 3.58 eV along b and 3.52 eV along c.", "Up to 10 eV, the mean ε₂, smoothed by 0.1 eV, has peaks of 3.5 at 5.0 eV, 2.5 at 6.1 eV, 3.2 at 7.2 eV and 4.3 at 8.5 eV."]}, "run_times": {"this_property": ["HSE06 single point with band energies (24 atoms, 3×3×3 k-mesh, bands at 6 k-points, spin-polarised): 3.4 min on 16 vCPUs (Intel Xeon).", "r²SCAN+U+rVV10 single point with independent-particle optics (24 atoms, 108 k-points, 54-point k-mesh for the optics, 230 bands, k·p interpolation between the k-points, spin-polarised): 2.6 min on 16 vCPUs (Intel Xeon).", "r²SCAN+U+rVV10 single point with independent-particle optics (24 atoms, 108 k-points, 1 k-point for the optics, 81 empty bands, spin-polarised): 79 s on 16 vCPUs (Intel Xeon).", "Together these used 2.0 vCPU-hours."]}}